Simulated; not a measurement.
{"formula": "RbNbB2O6", "space_group": "Pmn2_1", "property": "Seebeck coefficient against doping and temperature", "of": {"carriers": "electrons"}, "method": {"name": "Boltzmann equation at a constant relaxation time, on HSE06's bands with spin–orbit coupling, as our own script fitted them to its levels and r²SCAN's", "program": "The DFT code and BoltzTraP2 26.3.1", "known_error": "In our only tests with gaps over 1 eV in r²SCAN, on three oxides and TiCoSb, whose gaps reach 2.2 eV, it fell short of all 14 measured coefficients, typically by a third. Our checks add no k-points between the lines that a note describes, so a value can occasionally be off by several times what they show, above all where many bands cross near an edge, as in a supercell."}, "notes": ["Each mass is that of one parabolic band with as many electrons and the same conductivity or Seebeck coefficient.", "The values without an axis are for grains of all orientations side by side.", "While one sign of carrier conducts, the coefficient depends on how the relaxation time changes with energy, and not on its length. The second set of values has scattering in proportion to the density of states, which in doped crystals missed measurements by more, nearly always falling short, and sometimes had the wrong sign.", "Doping only moves the Fermi level in the static crystal's bands, which is crude at 10²¹ per cm³. Phonon drag and polarons are left out, and whether the crystal can be so doped or so heated isn't calculated.", "The remaining notes are on the crystal's structure and ground state.", "In a wide-gap oxide of Ti, V, Nb, Ta, Mo or W, the gap in r²SCAN is typically 0 to 15% below the measured edge of absorption, by our tests."], "values": {"net_doping_per_cm3": [1e+18, 1e+19, 1e+20, 1e+21], "seebeck_coefficient_microvolt_per_K": {"300 K": [-524, -329, -158, -59], "600 K": [-644, -447, -258, -104], "900 K": [-706, -508, -314, -137]}, "seebeck_coefficient_with_scattering_by_density_of_states_microvolt_per_K": {"300 K": [-460, -264, -91, -51], "600 K": [-562, -365, -181, -75], "900 K": [-632, -434, -244, -97]}, "seebeck_coefficient_by_axis_microvolt_per_K": {"a": {"300 K": [-516, -320, -147, -48], "600 K": [-626, -429, -240, -83], "900 K": [-683, -485, -291, -114]}, "b": {"300 K": [-533, -338, -166, -64], "600 K": [-656, -459, -270, -112], "900 K": [-719, -521, -326, -147]}, "c": {"300 K": [-514, -319, -148, -52], "600 K": [-629, -432, -244, -91], "900 K": [-688, -490, -296, -120]}}, "conductivity_over_relaxation_time_1e18_per_ohm_m_s": {"300 K": [0.025, 0.25, 2.4, 20], "600 K": [0.022, 0.22, 2.2, 20], "900 K": [0.021, 0.21, 2.0, 19]}, "conductivity_over_relaxation_time_by_axis_1e18_per_ohm_m_s": {"a": {"300 K": [0.014, 0.14, 1.3, 8.8], "600 K": [0.011, 0.11, 1.1, 8.1], "900 K": [0.0094, 0.094, 0.91, 7.4]}, "b": {"300 K": [0.039, 0.39, 3.9, 37], "600 K": [0.038, 0.38, 3.8, 38], "900 K": [0.038, 0.38, 3.8, 37]}, "c": {"300 K": [0.021, 0.21, 1.9, 14], "600 K": [0.017, 0.17, 1.6, 13], "900 K": [0.015, 0.15, 1.4, 12]}}, "fermi_level_above_the_conduction_band_bottom_eV": {"300 K": [-0.09, -0.03, 0.05, 0.21], "600 K": [-0.25, -0.12, 0.0, 0.2], "900 K": [-0.43, -0.25, -0.06, 0.18]}, "conductivity_mass_in_electron_masses": {"300 K": [1.1, 1.1, 1.2, 1.4], "600 K": [1.3, 1.3, 1.3, 1.4], "900 K": [1.4, 1.4, 1.4, 1.5]}, "seebeck_mass_in_electron_masses": {"300 K": [1.3, 1.3, 1.4, 2.0], "600 K": [1.6, 1.6, 1.7, 1.9], "900 K": [1.7, 1.7, 1.8, 1.8]}, "highest_power_factor_over_relaxation_time_1e10_W_per_m_K2_s": {"300 K": 8.2, "600 K": 22, "900 K": 36}, "doping_at_that_power_factor_per_cm3": {"300 K": 5e+20, "600 K": 6e+20, "900 K": 8e+20}, "seebeck_coefficient_at_that_power_factor_microvolt_per_K": {"300 K": -87, "600 K": -132, "900 K": -153}, "with_a_coefficient_of_at_least_100_microvolt_per_K": {"highest_power_factor_over_relaxation_time_1e10_W_per_m_K2_s": {"300 K": 7.8}, "doping_at_that_power_factor_per_cm3": {"300 K": 4e+20}, "seebeck_coefficient_at_that_power_factor_microvolt_per_K": {"300 K": -101}}, "gap_of_these_bands_eV": 4.83}, "structure": {"cell": {"a": 7.482, "b": 3.971, "c": 9.471}, "sites": [["Rb", "2a", 0, 0.0467, 0], ["Nb", "2a", 0, 0.3229, 0.3962], ["B", "4b", 0.1652, 0.5172, 0.6837], ["O", "2a", 0, 0.5483, 0.7515], ["O", "2a", 0, 0.8714, 0.3972], ["O", "4b", 0.1811, 0.3862, 0.5525], ["O", "4b", 0.1906, 0.368, 0.2555]], "relaxed_in": "r²SCAN", "starting_structure": "a calculated one from the Materials Cloud three-dimensional crystals database, as copied in the data set Massive Atomic Diversity"}, "ground_state": {"method": "r²SCAN", "program": "dft", "energy_above_hull_meV_per_atom": 0, "magnetic_order": "none"}, "notes_on_the_results": {"notes": ["The bands are r²SCAN's, corrected by a fit to HSE06's own levels at 51 k-points. Near the edges the fit misses a point that is left out of it by about 6 meV, on average.", "The bands have a gap of 4.83 eV, against a gap of 3.82 eV in r²SCAN with spin–orbit coupling.", "Within 0.3 eV of their bottom, the conduction bands have minima at Γ (one valley) and at the zone-boundary point k = (0.5, 0, 0.5) (one valley, 0.15 eV higher). Here k is in the reciprocal axes of the conventional cell. Valleys with a barrier of under 15 meV between them count as one. Where two bands cross, the interpolation can make the crossing look like a valley.", "The sums count the calculated bands' states within 1.2 eV of the band edges, with BoltzTraP2's limit on the Fermi function's argument (fd._FD_XMAX) set to 60. For the second set, our script finds the mean squared velocity at each energy in bins of 0.005 meV, on up to eight randomly shifted k-meshes.", "BoltzTraP2 interpolated the bands from 590 k-points that symmetry leaves distinct, and misses further points near the edges by about 1 meV. The crystal's lattice planes lie up to 9.5 Å apart, so each k-point near a band edge was put on a line of 12 across the zone, at right angles to those planes. As a check, the sums were repeated with lines of half as many, and with a Fourier series that is smoother from one line to the next, each time with other random shifts. That changes the given tables of Seebeck coefficients and conductivities by 5% or less, with a coefficient's size taken as at least 86 μV/K and at most 500.", "The highest power factor is sought among the dopings of 10¹⁷ to 10²¹ per cm³ that give the coefficient the carriers' own sign, and leave the Fermi level within 0.5 eV of the gap. At 300 K its coefficient is under 100 μV/K in size, so the carriers' own conduction of heat would leave a poor thermoelectric."]}, "run_times": {"this_property": ["r²SCAN+SOC single point with band energies, 7 runs (20 atoms, 36 k-points): from 11 s (bands at 9 k-points) to 42 s (bands at 73 k-points) on 16 vCPUs, summing to 3.0 min.", "Gaussian-process model of a hybrid's correction to the bands, 4 runs: 1 to 3 s each on 4 vCPUs (AMD EPYC), summing to 8 s.", "HSE06+SOC single point with band energies, 3 runs (20 atoms, 20 k-points, light settings): from 2.3 min (bands at 12 k-points) to 3.5 min (bands at 18 k-points) on 16 vCPUs (AMD EPYC), summing to 8.8 min.", "r²SCAN+SOC single point with band energies, 4 runs (20 atoms, 36 k-points): from 1.7 min to 3.3 min (both of those: bands at 93 k-points) on 16 vCPUs (Intel Xeon), summing to 10 min.", "BoltzTraP2, band interpolation and Boltzmann transport, 3 runs (20 atoms, 34 bands): from 46 s to 59 s (both of those: 590 irreducible k-points) on 4 vCPUs (AMD EPYC), summing to 2.6 min.", "BoltzTraP2, band interpolation and search for valleys (20 atoms, 34 bands, 223 irreducible k-points): 4 s on 4 vCPUs (AMD EPYC).", "Together these used 6.1 vCPU-hours."]}}